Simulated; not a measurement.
{"formula": "CsSnI3", "space_group": "Pm-3m", "property": "Bader charges", "method": {"name": "r²SCAN+rVV10, with Bader's analysis of the density", "program": "our DFT code", "known_error": "In our tests on over 100 crystals, our DFT code's and VASP's mean charges of an element differed by 0.01 e in the median, and by about 0.3 e at most, in perchlorates, where our DFT code's match a calculation with all the electrons."}, "notes": ["A Bader charge is not an oxidation state: in a salt it's usually smaller, and in an alloy it also counts how the atoms share the space.", "Our own script averages the atoms' charges, and gives any maximum of the density on a bond between two like atoms of a non-metal or metalloid to those atoms.", "The values leave out spin–orbit coupling.", "The remaining notes are on the crystal's structure and ground state.", "A real form can lie above another if it is made at high pressure or temperature. DFT can also misrank two forms, as r²SCAN puts rutile above anatase, and hcp Co above bcc.", "The ground state's two gaps alone don't show whether spin–orbit coupling has inverted the bands.", "With spin–orbit coupling a gap in r²SCAN+rVV10 is usually too narrow, unless the bands are inverted, so it needn't be nearer the real one than the gap without."], "caution": "The crystal's structure or ground state is in some doubt; see the notes after the results.", "values": {"mean_charges_e": {"Cs": 0.87, "Sn": 0.96, "I": -0.61}, "mean_basin_volumes_Å3": {"Cs": 46.1, "Sn": 23.4, "I": 53.8}}, "structure": {"cell": {"a": 6.154}, "sites": [["Cs", "1a", 0, 0, 0], ["Sn", "1b", 0.5, 0.5, 0.5], ["I", "3c", 0, 0.5, 0.5]], "relaxed_in": "r²SCAN+rVV10", "starting_structure": "a measured one from the Crystallography Open Database"}, "ground_state": {"method": "r²SCAN+rVV10", "program": "our DFT code", "energy_above_hull_meV_per_atom": 27, "magnetic_order": "none"}, "notes_on_the_results": {"notes": ["The remaining notes are on the crystal's structure and ground state.", "The crystal lies 27 meV per atom above another structure of this formula, a measured one (COD 4117956) in space group Pnma.", "In r²SCAN+rVV10, a gap as narrow as this crystal's is often half the real one, or less."]}, "run_times": {"this_property": ["Our DFT code, r²SCAN+rVV10 single point with Bader charges (5 atoms, 256 k-points): 10 s on 4 vCPUs (AMD EPYC)."]}}